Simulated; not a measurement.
{"formula": "Zn4B6O12S", "space_group": "I-43m", "property": "second-order optical susceptibility", "method": {"name": "r²SCAN perturbation theory to third order, for the electrons at low frequency with the ions held", "program": "The DFT code, with our own scripts for the figures over directions", "known_error": "In our tests on 17 crystals with gaps over 1.5 eV in r²SCAN, a main entry was typically 15% from the one measured with infrared light and at worst 3 times it, in NaNO₂, and small entries were far rougher."}, "notes": ["The response has local fields but no excitons, and keeps r²SCAN's own gap, which is about 5.4 eV on its k-mesh, though a mesh can miss the band edges.", "d is half of χ⁽²⁾, in Voigt's notation with x, y and z along a, b and c. Symmetry, and Kleinman's at low frequency, gives the entries that aren't listed, and all change sign in the inverted crystal.", "A powder's d is Kurtz and Perry's root mean square over orientations, which ignores phase matching. The largest d is a size, without its sign.", "A direction in square brackets is a lattice vector's.", "r²SCAN can make the gap of an oxide of Zn far too narrow and the electrons' response too large, as in our tests it made ZnO's d₃₃ three times what Zu et al. (arXiv:2304.14532) measured.", "The remaining notes are on the crystal's structure and ground state.", "The gap in r²SCAN is typically 20 to 30% too narrow, by our tests."], "structure": {"cell": {"a": 7.622}, "sites": [["Zn", "8c", 0.1711, 0.1711, 0.1711], ["B", "12d", 0.25, 0.5, 0], ["O", "24g", 0.1429, 0.1429, 0.425], ["S", "2a", 0, 0, 0]], "relaxed_in": "r²SCAN", "starting_structure": "a measured one from the Crystallography Open Database"}, "values": {"powder_d_pm_per_V": 0.69, "largest_d_with_pump_and_harmonic_polarised_alike_pm_per_V": 0.95, "light_polarised_for_that_d": "along [111]", "d_pm_per_V": {"d14": 0.82}, "refractive_index": 1.806, "miller_ratio_pm_per_V": 0.06}, "ground_state": {"method": "r²SCAN", "program": "dft", "energy_above_hull_meV_per_atom": 0, "magnetic_order": "none"}, "notes_on_the_results": {"notes": ["Miller's ratio is the powder's d over the cube of the mean linear susceptibility. The run bounds its own numerical error at 0.01 pm/V in an entry of d."]}, "run_times": {"this_property": ["r²SCAN DFPT Raman tensors and χ⁽²⁾ with their ground state (23 atoms, 3×3×3 k-mesh, further k-points of its own for the field's response): 27 s on 16 vCPUs (AMD EPYC)."]}}